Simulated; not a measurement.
{"formula": "LaInS3", "space_group": "Pnma", "property": "point defect", "of": {"defect": "S on In's site"}, "method": {"name": "r²SCAN supercell at one k-point, searched from several starting structures in PBEsol, corrected for its size, and set against HSE06's band edges", "program": "VASP 6.6.1, with our DFT code for the band edges and the permittivity, and pydefect 0.10.1 for the correction"}, "notes": ["Charges from +3 to +1 were calculated, in a supercell of 80 atoms whose images lie 11.4 Å apart. There, at one mean-value k-point, away from Γ, VASP relaxed eleven defect structures with PBEsol, and then, with r²SCAN, the best at each charge that the defect held. A relaxation stops, often at its first step in the second functional, once it is predicted to gain under 4 meV more in the first or 8 meV in the second, and that gain is counted. One that runs out of steps may have up to 50 meV left. The size correction (after Kumagai and Oba) uses a static permittivity of 24 to 25 by axis.", "The remaining notes are on the crystal's structure and ground state.", "The gap in r²SCAN is typically 20 to 30% too narrow, by our tests."], "caution": "Some of these results are doubtful; see the notes after them.", "values": {"host_band_gap_eV": 1.79, "stable_charges": [2, 1, 0], "further_charges_may_be_stable": true, "transition_levels": [{"charges": "+2/+1", "above_valence_band_eV": 0.18, "below_conduction_band_eV": 1.62}, {"charges": "+1/0", "above_valence_band_eV": null, "below_conduction_band_eV": null}], "formation_energy_with_fermi_level_at_valence_band_top_eV": {"+3": 1.05, "+2": 0.46, "+1": 0.64, "0": null}, "formation_energy_with_fermi_level_in_mid_gap_eV": 1.53, "growth_for_these_energies": {"favours_the_defect": "most", "chemical_potentials_from_elements_at_0_K_eV": {"S": -0.23, "In": -1.58}, "in_equilibrium_with": ["the phases into which the crystal would decompose, in its place", "solid La₃In₅S₁₂ from Alexandria", "solid La₃InS₆ from the Materials Project", "solid LaS₂ from the Materials Project"]}, "opposite_growth": {"chemical_potentials_from_elements_at_0_K_eV": {"S": -1.06, "In": -0.34}, "in_equilibrium_with": ["the phases into which the crystal would decompose, in its place", "solid La₃In₅S₁₂ from Alexandria", "solid La₃InS₆ from the Materials Project", "solid InS from the Materials Project"], "adds_to_formation_energy_eV": 2.07}, "unpaired_electrons": {"+2": 1, "+1": 0}, "capture_of_a_carrier": {"charge_before": 2, "captures": "electron", "zero_phonon_line_eV": 1.62, "relaxation_energy_eV": 0.27, "mean_phonon_energy_meV": 27, "huang_rhys_factor": null, "classical_barrier_to_nonradiative_capture_eV": 1.66, "emission_peak_if_radiative_eV": 1.34, "emission_width_at_300_K_eV": 0.29}}, "structure": {"cell": {"a": 8.061, "b": 4.034, "c": 13.656}, "sites": [["La", "4c", 0.0942, 0.25, 0.1692], ["In", "4c", 0.3387, 0.25, 0.9414], ["S", "4c", 0.1824, 0.25, 0.783], ["S", "4c", 0.3491, 0.25, 0.5118], ["S", "4c", 0.4756, 0.25, 0.1151]], "relaxed_in": "r²SCAN", "starting_structure": "a calculated one from the Open Quantum Materials Database"}, "ground_state": {"method": "r²SCAN", "program": "our DFT code", "energy_above_hull_meV_per_atom": 20, "magnetic_order": "none"}, "notes_on_the_results": {"notes": ["Aligned by the mean electrostatic potential, HSE06's valence-band top lies 0.33 eV below r²SCAN's, and its conduction-band bottom 0.12 eV above r²SCAN's, whose gap is 1.34 eV with the supercell's settings. Unless it is said below, a deep level stays put while those edges move, so its depth changes by that edge's shift.", "The level (+1/0) isn't settled: at a charge of 0, not every starting structure settled in the search for a distortion that traps its electron. It isn't known whether the defect can turn negative.", "At a charge of +2, with one unpaired electron and 52% of the atoms' spin on three S, it has 2 S at 2.05 to 2.08 Å, where In had 6 S at 2.50 to 2.70 Å (of which 4 S are now 3.00 to 3.26 Å away), and lies 0.5 Å off the site, and two S have formed a bond of 2.08 Å. At a charge of +1, it has 2 S at 2.10 Å, where In had 6 S at 2.50 to 2.70 Å (of which 4 S are now 3.00 to 3.44 Å away), and lies 0.5 Å off the site, and two S have formed a bond of 2.09 Å.", "These energies put the crystal 20 meV per atom above its competing phases of other formulas, which is within the functional's error, so it is taken as level with them, which narrows the chemical potentials' range or fixes them.", "At a charge of +2 the defect can capture an electron from the conduction-band bottom, which frees 1.62 eV. The atoms then move, by 15.9 amu^½ Å in mass-weighted distance, and give 0.27 eV to phonons, so the emission peaks at 1.34 eV. Of that relaxation, 0.12 eV is the correction for the cell's size, mostly for the ions' polarisation beyond it. The motion and its forces are only those within the cell. By the forces that set off that motion, the phonons' mean energy is 27 meV, and so the Huang–Rhys factor is 10. That makes the band 0.20 eV wide at half its height in the cold, and 0.29 eV at 300 K. The two states' parabolas cross 1.7 eV up, which is the classical barrier to capture without light. Any error in HSE06's gap passes into these energies. Stiff modes rule the phonons' mean energy, and far softer ones the atoms' motion, so that Huang–Rhys factor can't be trusted. In our tests in GaN, this method's emission peaks were 0.15 to 0.9 eV too low.", "Much of the conduction-band bottom lies on La, whose 4f levels r²SCAN misplaces, so the defect's levels are less sure than usual. That near the valence-band top, and at so high a charge, (+2/+1) may not lie in the gap at all, given the error of the correction for the cell's size.", "These further numbers aren't settled. At a charge of 0 the search for a trapped electron found one that is bound by 0.44 eV, but its level reached the gap's other edge, where this method can't follow it. The distortion that traps the electron costs 0.96 eV, so that its light would peak at 0.39 eV. With a calculated band mass of 0.57 free-electron masses, a hydrogen-like model would bind the electron at a charge of 0 by roughly 0.013 eV.", "These numbers aren't settled, and are only for information. With the Fermi level at the valence-band top, the formation energy came out at 2.42 eV or less at a charge of 0. A bound isn't a run's energy, but that of the next charge with a weakly bound carrier added.", "At a charge of +3, where it isn't stable, the last carriers may be the band's own, which only so small a cell holds near the defect. The level (+2/+1) lies inside r²SCAN's own valence band, and would leave the gap if it moved with that edge to HSE06's. Only the nearest neighbours are listed, so longer bonds may be left out."], "on_the_method": {"known_error": "This sort of defect wasn't checked systematically, but donors' levels deeper than 0.1 eV were 0.4 eV from measured ones on average, and anion vacancies' 0.6 eV; formation energies were 0.5 eV off for Schottky and Frenkel pairs, nearly all in halides, and a like calculation of neutral oxygen vacancies was 0.8 eV off."}}, "run_times": {"this_property": ["Our DFT code, r²SCAN single point (20 atoms, 24 k-points): 8 s on 4 vCPUs (AMD EPYC 9R45).", "Our DFT code, HSE06 single point with band energies (20 atoms, 32 k-points, bands at 2 k-points): 3.7 min on 32 vCPUs (Intel Xeon).", "Our DFT code, r²SCAN single point with band energies (20 atoms, 48 k-points, bands at 4 k-points): 32 s on 4 vCPUs (Intel Xeon Platinum 8488C).", "Our DFT code, r²SCAN DFPT Γ-point phonons, permittivity and Born charges with their ground state (20 atoms, 36 k-points, further k-points of its own for the field's response): 98 s on 16 vCPUs (AMD EPYC).", "pydefect, finite-size charge corrections, 22 runs: 2 to 4 s each on 4 vCPUs, summing to 58 s.", "Its runs, timed or not, include those on the perfect crystal, and any on an element, but not those behind its hull of competing phases."]}}